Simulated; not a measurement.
{"formula": "YCu", "space_group": "Pnma", "property": "relaxed structure and formation energy", "method": {"name": "r²SCAN", "program": "dft", "known_error": "On alloys and other crystals with few anions or none in our tests, it missed measured formation enthalpies by 0.05 eV per atom and volumes by 1.5% on average."}, "notes": ["A learned potential took the relaxation's first steps, and DFT finished it. No distortion of lower symmetry was looked for, except any that an order of spins or orbitals brings, so the crystal may be unstable against one.", "The hull is built from a list of measured and predicted phases of these elements, in the same method. Most of those were relaxed by a learned potential and then loosely by DFT, which in a few left the potential's cell as it was.", "In our tests the cohesive energies of 22 transition metals missed by 0.4 eV per atom on average, and a compound carries its elements' errors in proportion.", "The states at the Fermi level are averaged over about 0.1 eV.", "The formation energy is relative to hcp Y (ferromagnetic in r²SCAN, unlike the real metal; the moments lower it by about 40 meV per atom) and fcc Cu.", "The relaxed crystal is itself among the listed phases, one from the Materials Project."], "structure": {"cell": {"a": 7.19, "b": 4.484, "c": 5.33}, "sites": [["Y", "4c", 0.181, 0.25, 0.1324], ["Cu", "4c", 0.031, 0.25, 0.6219]], "relaxed_in": "r²SCAN", "before_relaxation": {"source": "a calculated one from the Open Quantum Materials Database", "space_group": "Pnma", "cell": {"a": 7.093, "b": 4.476, "c": 5.403}, "sites": [["Y", "4c", 0.1822, 0.25, 0.1357], ["Cu", "4c", 0.0345, 0.25, 0.6273]]}}, "values": {"formation_energy_eV_per_atom": -0.243, "energy_above_hull_meV_per_atom": 0, "cohesive_energy_eV_per_atom": 4.25, "band_gap_eV": 0.0, "states_at_fermi_level_per_eV_per_atom": 0.62, "unenhanced_sommerfeld_coefficient_mJ_per_K2_per_mol_of_atoms": 1.45, "density_g_per_cm3": 5.89, "volume_Å3_per_atom": 21.48, "magnetic_order": "none", "dimensions_of_bonding": 3, "is_polar": false, "nearest_neighbours_Å": {"Cu–Cu": 2.63, "Y–Cu": 2.82}, "neighbours": {"Y": "7 Cu at 2.82 to 3.05 Å and 8 Y (4 at 3.62, 2 at 3.71 and 2 at 3.81 Å)", "Cu": "2 Cu at 2.63 Å and 7 Y at 2.82 to 3.05 Å"}, "lowest_mixture_of_other_formulas": [{"formula": "Y3Cu5", "space_group": "Cmcm", "share_of_atoms": 0.571, "formation_energy_eV_per_atom": -0.238, "structure_is_from": "OQMD"}, {"formula": "Y2Cu", "space_group": "Pnma", "share_of_atoms": 0.429, "formation_energy_eV_per_atom": -0.159, "structure_is_by_analogy": true}], "energy_above_that_mixture_meV_per_atom": -39}, "measured": ["Measured on CuY (B2 (CsCl type), Pm-3m): band gap 0 eV (a metal, no gap).", "Measured on CuY (Pm-3m): formation enthalpy -39 kJ/mol.", "Measured on CuY (Pm-3m): formation enthalpy -39 kJ/mol, or -0.2 eV/atom."], "notes_on_the_results": {"notes": ["Another structure of this formula, one built by analogy with a form of YAu, in space group Cmcm, lies 12 meV per atom above the crystal.", "No lower state came from starting with parallel or opposed spins."]}, "run_times": {"relaxation_and_ground_state": ["r²SCAN single point, 10 runs (8 atoms): from 12 s (180 k-points, light settings) to 2.1 min (180 k-points, spin-polarised, light settings) on 4 vCPUs, summing to 7.7 min.", "r²SCAN single point, 2 runs (16 atoms, 96 k-points, spin-polarised, light settings): 19 to 52 s each on 16 vCPUs (AMD EPYC).", "r²SCAN relaxation (8 atoms, 240 k-points, 6 steps): 16 s on 16 vCPUs (AMD EPYC).", "r²SCAN single point with band energies (8 atoms, 252 k-points, bands at 240 k-points): 8 s on 16 vCPUs (AMD EPYC).", "Together these used 56 vCPU-minutes."]}}